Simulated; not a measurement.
{"formula": "MnO", "space_group": "R-3m", "property": "relaxed structure and ground state", "method": {"name": "optB86b-vdW", "program": "VASP 6.6.1", "in_general": "The crystal is relaxed with density functional theory in VASP, a plane-wave PAW code, using optB86b-vdW, a nonlocal van der Waals functional, with spin. DFT starts from a learned potential's guess (PET-MAD or PET-OMat) where that lies near the starting structure, and from the starting structure too where the guess goes far. A few collinear magnetic orders are tried wherever a moment survives, and the relaxation keeps the starting symmetry unless such an order lowers it. All this is at 0 K, for perfectly ordered crystals, without zero-point energy, spin–orbit coupling or a Hubbard U. VASP gives the energies, forces and stresses, and our own optimiser moves the atoms and the cell, with the stress corrected for the finite cutoff.", "caveats": ["This functional's exchange is a GGA's, which makes a magnetic insulator's gap far too narrow, or closes it. In our test rev-vdW-DF2 gave NiCl₂ 1.0 eV, where HSE06 gave 4.2."]}, "notes": ["This functional's exchange is a GGA's, which makes a magnetic insulator's gap far too narrow, or closes it. In our test rev-vdW-DF2 gave NiCl₂ 1.0 eV, where HSE06 gave 4.2."], "structure": {"cell": {"a": 3.161, "c": 7.376}, "sites": [["Mn", "3a", 0, 0, 0], ["O", "3b", 0, 0, 0.5]], "relaxed_in": "optB86b-vdW", "starting_structure": "a measured one from the Crystallography Open Database", "before_relaxation": {"space_group": "Fm-3m", "cell": {"a": 4.446}, "sites": [["Mn", "4a", 0, 0, 0], ["O", "4b", 0.5, 0.5, 0.5]]}}, "values": {"volume_Å3_per_atom": 10.64, "density_g_per_cm3": 5.54, "formation_energy_eV_per_atom": -1.414, "band_gap_eV": 0.99, "least_direct_gap_eV": 1.31, "magnetic_order": "antiferromagnetic", "net_spin_moment_μB_per_formula_unit": 0.0, "largest_atomic_spin_moment_μB": 4.02}, "measured": ["Measured at an unlisted temperature, in space group Fm-3m: a = 4.446 Å (Zhang, Physics and Chemistry of Minerals, 1999; COD 9006658). The relaxed volume is 3.2% smaller. The relaxed crystal is less symmetric than the measured one: its cell's shape differs by strains of up to 3.2%."], "notes_on_the_results": {"notes": ["Relaxed MnO: space group R-3m, 2 atoms in the primitive cell, 10.64 Å³ per atom, 5.54 g/cm³", "The crystal began in space group Fm-3m with 2 atoms in the primitive cell, and lost some of that symmetry.", "Neighbours: Mn has 6 O at 2.20 Å [MnO₆ octahedron]. O has 6 Mn at 2.20 Å. The shortest Mn–Mn distance is 3.06 Å.", "Formation energy: −1.414 eV per atom, from antiferromagnetic γ-Mn (space group I4/mmm, not its usual form) and O₂ molecules.", "Magnetism: antiferromagnetic, with no net moment. Spins are opposed in all of the Mn–Mn pairs at 3.06 Å and in none at 3.16 Å. The spins form alternating (001) layers, 2.5 Å apart. In the usual cubic axes of the undistorted crystal, they are (111) layers. The pairs that O bridges at over 140° are Mn–O–Mn at 4.40 Å (180°), all opposed. The moments within atomic spheres, whose radii are about 0.4 of each atom's shortest bond and so grow with it, are Mn ±4.02 μB.", "This is the lowest state found from six collinear starts. On the structure relaxed from parallel spins, rougher runs with fewer k-points give the states these energies in meV per Mn, by the share of Mn–Mn pairs that are opposed: this order (half at 3.10 Å and all at 4.39 Å), −138; 2/3 at 3.10 Å and 1/3 at 4.39 Å, −102; 2/3 at 3.10 Å and none at 4.39 Å, −68; 1/3 at 3.10 Å and 1/3 at 4.39 Å, −58; parallel, 0. With each relaxed and with the full k-points, this state lies 153 meV per Mn below parallel spins. The list leaves out further states, from −52 up. In the list, the states at −102, −68, −58 and 0 are metals.", "Band gap (optB86b-vdW): 0.99 eV, indirect. The least direct gap is 1.31 eV. That is in the zone of the magnetic cell, which is twice as large as the crystal's primitive cell and folds its bands."]}, "run_times": {"this_calculation": ["VASP, optB86b-vdW single point, 11 runs (spin-polarised): from 12 s (2 atoms, 864 k-points, light settings) to 79 s (8 atoms, 256 k-points, light settings) on 16 vCPUs, summing to 6.6 min.", "The learned potential PET-OMat, finite-difference Hessian to precondition DFT's relaxation, 3 runs: from 9 s (2 atoms) to 16 s (4 atoms) on 4 vCPUs (AMD EPYC), summing to 34 s.", "VASP, optB86b-vdW relaxation, 3 runs (spin-polarised): from 78 s (2 atoms, 2,000 k-points, 4 steps) to 1.9 min (2 atoms, 17×17×17 k-mesh, 3 steps) on 16 vCPUs, summing to 4.5 min.", "VASP, optB86b-vdW single point with band energies (4 atoms, 500 k-points, bands at 210 k-points, spin-polarised): 70 s on 16 vCPUs (AMD EPYC).", "Together these used 3.3 vCPU-hours."]}}